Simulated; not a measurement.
{"formula": "Hf3NiAl3Si2", "space_group": "P-62m", "property": "plasma frequency and Fermi velocity", "method": {"name": "r²SCAN", "program": "The DFT code and BoltzTraP2 26.3.1", "known_error": "In our tests on 28 metals, its plasma frequencies missed the measured ones by 13% in the median and were mostly too high, most of all in the magnets Fe and FeSn, at 1.7 and 2.6 times the measured."}, "notes": ["BoltzTraP2 interpolated the bands from 126 irreducible k-points. The sums over the Fermi surface are at 300 K, without spin–orbit coupling. The plasma frequency is Drude's, unscreened. All electrons are taken to have one mean free path λ, which isn't calculated. Correlations that make electrons heavier are left out."], "structure": {"cell": {"a": 6.628, "c": 3.773}, "sites": [["Hf", "3f", 0.3974, 0, 0], ["Ni", "1a", 0, 0, 0], ["Al", "3g", 0.76, 0, 0.5], ["Si", "2d", "1/3", "2/3", 0.5]], "relaxed_in": "r²SCAN", "starting_structure": "a calculated one from the Alexandria database"}, "values": {"plasma_frequency_eV": 2.95, "rms_fermi_velocity_1e5_m_per_s": 3.32, "resistivity_times_mean_free_path_1e-16_ohm_m2": 21.5, "lowest_plasma_frequency_eV": 2.15, "highest_plasma_frequency_eV": 3.28, "resistivity_times_mean_free_path_along_best_axis_1e-16_ohm_m2": 17.9, "resistivity_times_mean_free_path_along_worst_axis_1e-16_ohm_m2": 35.8}, "ground_state": {"method": "r²SCAN", "program": "dft", "energy_above_hull_meV_per_atom": 50, "magnetic_order": "none"}, "notes_on_the_results": {"notes": ["The plasma frequency is 3.28 eV in the ab plane and 2.15 along c, with a root mean square of 2.95. On their own k-mesh, these sums have 0.48 states per eV and atom at the Fermi level.", "The resistivity times λ is 17.9 × 10⁻¹⁶ Ω m² in the ab plane and 35.8 along c, with a harmonic mean of 21.5."]}, "run_times": {"this_property": ["r²SCAN single point with band energies, 2 runs (9 atoms, 396 k-points): 21 s (bands at 56 k-points) and 29 s (bands at 126 k-points) on 4 vCPUs (AMD EPYC).", "r²SCAN single point with band energies (9 atoms, 396 k-points, bands at 320 k-points): 22 s on 16 vCPUs (AMD EPYC).", "BoltzTraP2, band interpolation and Boltzmann transport, 2 runs (9 atoms, 4 bands): 4 s (56 irreducible k-points) and 4 s (126 irreducible k-points) on 4 vCPUs (AMD EPYC).", "Together these used 9.7 vCPU-minutes."]}}